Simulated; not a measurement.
{"formula": "FeCo3", "space_group": "P4/mmm", "property": "phonon spectrum", "method": {"name": "harmonic phonons by finite displacements in r²SCAN", "program": "The DFT code for the forces and phonopy 4.13 for the interpolation, with our own scripts for the force constants and sums", "known_error": "In our tests on crystals that r²SCAN makes magnetic metals, the highest optical frequency at Γ, without any longitudinal shift, was typically 4% from the measured one and at worst 19% (12 crystals), but it gave a stable ferromagnet (hcp Co) a large imaginary mode in two programs."}, "notes": ["The force constants are from frozen waves at 8 distinct wavevectors, on a superlattice that is at least 7 Å across.", "The electrons are smeared by 0.15 eV, which weakens any anomaly that comes from the Fermi surface.", "On a superlattice under 10 Å across the displacements may be off by 5% or more, since it has few of the long waves on which they rest.", "The sums over the modes are given whether or not the crystal survives to each temperature, and leave out anharmonicity, thermal expansion, the electrons' part and the spins' part.", "The k-points can move a metal's low modes far: in our tests a denser mesh raised one by half in one metal, and made a large imaginary one real in another.", "An instability that the Fermi surface causes between the calculated wavevectors could be missed, as could a weak one to a uniform strain.", "The Debye temperature is that of a Debye spectrum with the same mean frequency, and can lie far from the usual one, which rests on the sound waves.", "The dispersion's lines are in the reciprocal axes of the conventional cell, and run from Γ up to the wave that doubles the primitive cell. A point with * is interpolated, which is least sure for the lowest branches, and can make a real mode imaginary. On a superlattice under 10 Å across, a low mode with * can be off by half or more, as one was in our test of HfVGe.", "The remaining notes are on the crystal's structure and ground state.", "r²SCAN puts the magnetic metals Cr, Fe and Co too low in energy beside many of their compounds, so one that has been made can seem unstable, most of all where that element is among its competing phases.", "r²SCAN can give a metal moments that are too large, or that the real one lacks, and can choose the wrong order."], "values": {"has_imaginary_modes": false, "highest_frequency_cm-1": 314, "optical_frequencies_at_gamma_cm-1": [120, 120, 120, 120, 162, 164, 204, 204, 211, 211, 236, 236, 240, 248, 248, 259, 266, 267, 267, 290, 305], "frequencies_at_zone_boundary_cm-1": {"Z": [62, 62, 62, 62, 85, 86, 169, 169, 172, 172, 225, 227, 228, 228, 229, 229, 240, 248, 248, 264, 268, 268, 291, 308], "R": [144, 154, 176, 177, 191, 192, 193, 197, 199, 199, 200, 205, 208, 208, 215, 217, 264, 270, 271, 285, 298, 306, 308, 312], "X": [144, 153, 181, 182, 184, 191, 192, 194, 198, 199, 199, 206, 212, 213, 215, 217, 262, 264, 285, 286, 286, 306, 309, 314], "M": [148, 148, 193, 193, 194, 196, 196, 198, 220, 221, 222, 227, 241, 241, 250, 250, 250, 254, 285, 285, 289, 289, 310, 310], "A": [148, 148, 183, 183, 196, 198, 210, 213, 215, 215, 221, 221, 235, 237, 244, 252, 264, 264, 276, 276, 293, 293, 309, 309]}, "dispersion_cm-1": {"(ζ, 0, 0)": {"ζ = 0": [0, 0, 0, 120, 120, 120, 120, 162, 164, 204, 204, 211, 211, 235, 235, 240, 248, 248, 259, 266, 267, 267, 290, 305], "ζ = 1/8*": [60, 62, 84, 115, 115, 128, 128, 188, 189, 196, 201, 203, 207, 232, 234, 238, 244, 251, 265, 266, 273, 275, 289, 302], "ζ = 1/4*": [113, 118, 120, 124, 149, 150, 171, 180, 183, 199, 199, 225, 226, 228, 230, 231, 235, 251, 258, 274, 281, 290, 297, 302], "ζ = 3/8*": [135, 145, 168, 168, 171, 176, 176, 178, 194, 198, 208, 214, 215, 221, 230, 237, 242, 263, 266, 280, 287, 301, 308, 309], "ζ = 1/2": [144, 153, 181, 182, 184, 191, 192, 194, 198, 199, 199, 206, 212, 213, 215, 217, 262, 264, 285, 286, 286, 306, 309, 314]}, "(ζ, ζ, 0)": {"ζ = 0": [0, 0, 0, 120, 120, 120, 120, 162, 164, 204, 204, 211, 211, 235, 235, 240, 248, 248, 259, 266, 267, 267, 290, 305], "ζ = 1/8*": [55, 84, 112, 119, 132, 132, 138, 184, 188, 204, 205, 210, 212, 223, 232, 243, 246, 253, 265, 273, 273, 275, 288, 299], "ζ = 1/4": [104, 143, 146, 154, 158, 159, 166, 177, 202, 213, 220, 225, 234, 234, 248, 256, 260, 262, 266, 267, 272, 287, 288, 290], "ζ = 3/8*": [136, 153, 175, 182, 185, 190, 197, 201, 206, 211, 219, 224, 234, 241, 242, 243, 271, 277, 278, 279, 282, 286, 298, 304], "ζ = 1/2": [148, 148, 193, 193, 194, 196, 196, 198, 220, 221, 222, 227, 241, 241, 250, 250, 250, 254, 285, 285, 289, 289, 310, 310]}, "(0, 0, ζ)": {"ζ = 0": [0, 0, 0, 120, 120, 120, 120, 162, 164, 204, 204, 211, 211, 235, 235, 240, 248, 248, 259, 266, 267, 267, 290, 305], "ζ = 1/8*": [16, 16, 21, 106, 106, 134, 134, 145, 181, 199, 199, 215, 215, 235, 235, 240, 248, 248, 256, 266, 267, 267, 290, 306], "ζ = 1/4*": [31, 31, 43, 92, 92, 126, 147, 147, 191, 191, 197, 220, 220, 234, 234, 240, 248, 248, 249, 265, 267, 267, 290, 307], "ζ = 3/8*": [47, 47, 64, 77, 77, 106, 159, 159, 181, 181, 212, 225, 225, 231, 231, 238, 241, 248, 248, 265, 268, 268, 291, 308], "ζ = 1/2": [62, 62, 62, 62, 85, 86, 169, 169, 172, 172, 225, 227, 228, 228, 229, 229, 240, 248, 248, 264, 268, 268, 291, 308]}}, "density_of_states": {"bin_width_cm-1": 20, "percent_of_modes": [0, 0, 0, 1, 1, 2, 4, 8, 8, 13, 14, 12, 8, 13, 11, 5]}, "mean_frequency_cm-1": 219, "mean_frequency_by_element_cm-1": {"Fe": 236, "Co": 213}, "debye_temperature_of_the_mean_frequency_K": 419, "widest_gap_cm-1": 0, "zero_point_energy_meV_per_atom": 40.7, "vibrational_free_energy_meV_per_atom": {"50 K": 41, "100 K": 39, "200 K": 27, "298 K": 5, "600 K": -104, "1000 K": -308}, "vibrational_entropy_J_per_K_mol_atoms": {"50 K": 0.9, "100 K": 5.7, "200 K": 17.1, "298 K": 25.8, "600 K": 42.3, "1000 K": 54.9}, "isochoric_heat_capacity_J_per_K_mol_atoms": {"50 K": 2.9, "100 K": 11.9, "200 K": 20.2, "298 K": 22.6, "600 K": 24.3, "1000 K": 24.7}, "isochoric_specific_heat_at_298_K_J_per_g_K": 0.389, "mean_on_site_force_constant_N_per_m": {"Fe": 193, "Co": 167}, "rms_displacement_along_one_axis_at_298_K_Å": {"Fe": 0.059, "Co": 0.063}, "rms_displacement_along_one_axis_at_0_K_Å": {"Fe": 0.037, "Co": 0.038}, "rms_displacement_by_axis_at_298_K_Å": {"Fe": {"c": 0.06, "perpendicular to c": 0.058}, "Co": {"c": 0.062, "perpendicular to c": 0.063}}}, "structure": {"cell": {"a": 2.817, "c": 11.271}, "sites": [["Fe", "2g", 0, 0, 0.1269], ["Co", "1c", 0.5, 0.5, 0], ["Co", "1d", 0.5, 0.5, 0.5], ["Co", "2g", 0, 0, 0.3781], ["Co", "2h", 0.5, 0.5, 0.2515]], "relaxed_in": "r²SCAN", "starting_structure": "a calculated one from the Alexandria database"}, "ground_state": {"method": "r²SCAN", "program": "dft", "energy_above_hull_meV_per_atom": 1, "magnetic_order": "ferromagnetic"}, "notes_on_the_results": {"notes": ["The zone's boundary is listed only where a wave doubles the cell. The softest mode there has 93% of its kinetic energy on Co, and moves the atoms mostly perpendicular to c. Co moves furthest.", "The spectrum has no gap wider than 6 cm⁻¹.", "The forces are those of its calculated ferromagnetic order at 0 K."]}, "run_times": {"this_property": ["r²SCAN single point, 38 runs (spin-polarised): from 19 s (8 atoms, 1,600 k-points) to 33 min (32 atoms, 400 k-points) on 16 vCPUs, summing to 4.6 h.", "phonopy, phonon spectrum and thermal properties from given force constants (8 atoms): 2 s on 4 vCPUs (AMD EPYC).", "phonopy, phonon density of states from given force constants (8 atoms): 2 s on 4 vCPUs (AMD EPYC).", "phonopy, phonon dispersion from given force constants (8 atoms): 1 s on 4 vCPUs (AMD EPYC).", "Together these used 74 vCPU-hours."]}}